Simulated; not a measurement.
{"formula": "La2RhIrIn4", "space_group": "Amm2", "property": "electric field gradients and quadrupole couplings", "method": {"name": "r²SCAN", "program": "dft", "known_error": "These runs use's own PAW data, which differ from the ground state's."}, "notes": ["The gradients are for atoms at rest. Vzz is the tensor's principal value of largest size. A coupling is the size of eQVzz/h, for the isotope's tabulated quadrupole moment Q (Stone, IAEA, INDC(NDS)-0833, 2021). A site's number counts its element's sites in the structure's order.", "Spin–orbit coupling is left out, which can move the gradients at and beside Ir and In. In our tests it moved some heavy elements' by next to nothing, and Bi's in Bi₂Se₃ by over half."], "values": {"sites": {"La1": {"Vzz_1e21_V_per_m2": 8.07, "asymmetry": 0.2, "isotope": "139La", "quadrupole_coupling_size_MHz": 40.2, "highest_NQR_line_MHz": 8.58}, "La2": {"Vzz_1e21_V_per_m2": 11.1, "asymmetry": 0.37, "isotope": "139La", "quadrupole_coupling_size_MHz": 55.4, "highest_NQR_line_MHz": 11.7}, "Rh": {"Vzz_1e21_V_per_m2": 15.0, "asymmetry": 0.17}, "Ir": {"Vzz_1e21_V_per_m2": 32.1, "asymmetry": 0.36, "Vzz_axis": "along c (towards a neighbouring La)", "isotope": "191Ir", "quadrupole_coupling_size_MHz": 633, "highest_NQR_line_MHz": 323}, "In1": {"Vzz_1e21_V_per_m2": 8.24, "asymmetry": 0.15, "isotope": "115In", "quadrupole_coupling_size_MHz": 154, "highest_NQR_line_MHz": 25.6}, "In2": {"Vzz_1e21_V_per_m2": 8.2, "asymmetry": 0.08, "isotope": "115In", "quadrupole_coupling_size_MHz": 153, "highest_NQR_line_MHz": 25.5}}}, "structure": {"cell": {"a": 8.076, "b": 4.514, "c": 10.221}, "sites": [["La", "2a", 0, 0, 0], ["La", "2b", 0.5, 0, 0.1253], ["Rh", "2a", 0, 0, 0.2652], ["Ir", "2b", 0.5, 0, 0.8505], ["In", "4c", 0.199, 0, 0.7107], ["In", "4c", 0.2994, 0, 0.4104]], "relaxed_in": "r²SCAN", "starting_structure": "a calculated one from the Open Quantum Materials Database"}, "ground_state": {"method": "r²SCAN", "program": "dft", "energy_above_hull_meV_per_atom": 2, "magnetic_order": "none"}, "notes_on_the_results": {"notes": ["By Löwdin's projections in the DFT code, Ir's d orbitals hold 8.17 electrons, and dxy + dx²−y² − (dxz + dyz)/2 − dz² is −0.01, with z along the axis of Vzz. These counts move charge from anions to cations, so they compare only between sites with like neighbours, and to about 0.03 electron. A positive imbalance makes Vzz more positive, but uneven p orbitals, which aren't counted, often outweigh it.", "The gradient at Ir is less sure than the known error says.", "At La1, La2, Rh, In1 and In2, a coarser mesh of k-points may change the gradient by up to a quarter, or by 0.04 × 10²¹ V/m² where it is small."]}, "run_times": {"this_property": ["r²SCAN single point with electric field gradients (8 atoms, 2,160 k-points): 3.6 min on 4 vCPUs (Intel Xeon).", "r²SCAN single point with electric field gradients on a coarser k-mesh as a check (8 atoms, 1,024 k-points): 75 s on 4 vCPUs (Intel Xeon).", "r²SCAN single point (8 atoms, 480 k-points): 41 s on 4 vCPUs (AMD EPYC).", "Together these used 22 vCPU-minutes."]}}